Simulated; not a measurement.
{"material": "amorphous Si₇₃Ca₂₇ oxide", "family": "silicate glasses and oxynitrides", "design": {"base": "Si", "second": "Ca", "second_percent": 27, "third": null, "third_percent": 0, "fourth": null, "fourth_percent": 0, "nitrogen": 0}, "nominal_atomic_percent": {"Ca": 9.89, "O": 63.37, "Si": 26.74}, "method": "The learned potential PET-MAD-S 1.6 cooled 6 melts of about 101 atoms (starting temperature 3500 to 4300 K) at 77 to 95 K/ps, with its pressure corrected to DFT's, to 45% of their starting temperature, and then to 300 K in a few ps. r²SCAN+rVV10 then relaxed each glass's atoms and volume at 0 K. Springs kept the hot anions from pairing. So fast a quench leaves more disorder than a real glass has, and the composition may really crystallise or unmix. VASP then calculated the cells in r²SCAN+rVV10 at one k-point, without spin. A cell counts as relaxed if no force is over 0.15 eV/Å. A learned potential proposes how the ions follow a strain or a field, and directions in which it slides are pinned. That can leave one cell's modulus a fifth too high. The moduli are Voigt's averages, an upper bound. Neighbours are counted within 1.32 times the cation's usual distance to its three nearest anions, and their means are over the cations. The mean bond length averages each kind of bond's median. The formation energy is from the elements' crystals and molecules, whose runs had their own cutoff and k-meshes, with no correction. The electrons' responses are plain r²SCAN's. The spectrum is of independent electrons on a finer mesh, with the empty bands raised by HSE06's shift. Tauc's line is fitted where α is 30,000 to 200,000 per cm, and no gap is given where it ends well below the cells' lowest transitions. The index is at 633 nm, from ε∞ in a finite field, with that spectrum's dispersion.", "check_against_measurements": {"summary": "Against measurements on dense films and bulk glasses of oxides and oxynitrides, this method's mean error, and its root-mean-square error in a change, were: density 1% low and 5% (45 cases); Young's modulus 18% low and 21% (29 cases); index 1% high and 3% (34 cases); dielectric constant κ 3% low and 37% (76 cases); Tauc gap 13% low and 23% (31 cases, and 1 with no value). Over amorphous materials of all sorts, they were 1% high and 2% for 50 bond lengths, and 1% high and 13% for 53 coordination numbers. No formation energy or thermal conductivity was compared.", "properties": {"density": {"bar": "met", "least_change_taken_as_resolved": "12%"}, "Young's modulus": {"bar": "missed, with an error in a change of 21% (23% among films), against a bar of 11% and 64% for predicting no change", "least_change_taken_as_resolved": "26%"}, "refractive index": {"bar": "missed, with an error in a change of 4.1% among films, against a bar of 3.5% and 19% for predicting no change", "least_change_taken_as_resolved": "7%"}, "dielectric constant κ": {"bar": "missed, with an error in a change of 37% (45% among films), against a bar of 15% and 90% for predicting no change", "least_change_taken_as_resolved": "57%"}, "Tauc gap": {"bar": "missed, with an error in a change of 23%, against a bar of 9% and 39% for predicting no change", "least_change_taken_as_resolved": "26%"}, "mean bond length": {"bar": "missed, with an error in a change of 2.7% among films, against a bar of 2% and 22% for predicting no change", "least_change_taken_as_resolved": "4%"}, "mean coordination number": {"bar": "missed, with an error in a change of 13% (15% among films), against a bar of 10% and 69% for predicting no change", "least_change_taken_as_resolved": "17%"}}}, "density_g_per_cm3": {"mean": 2.593, "standard_error": 0.027, "cells": 6}, "youngs_modulus_gpa": {"mean": 70.537, "standard_error": 2.147, "cells": 6}, "refractive_index": {"mean": 1.571, "standard_error": 0.009, "cells": 4}, "static_dielectric_constant": {"mean": 6.479, "standard_error": 0.309, "cells": 4}, "tauc_gap_ev": {"mean": 6.544, "standard_error": 0.063, "cells": 4}, "mean_coordination": {"mean": 4.527, "standard_error": 0.028, "cells": 6}, "mean_bond_length_angstrom": {"mean": 1.895, "standard_error": 0.007, "cells": 6}, "formation_energy_ev_per_atom": {"mean": -3.074, "standard_error": 0.003, "cells": 6}, "reuss_lower_bound_on_youngs_modulus_gpa": 63.062, "neighbours": {"Ca": {"O": {"number": 5.867, "median_distance_angstrom": 2.394}}, "O": {"Ca": {"number": 0.917, "median_distance_angstrom": 2.394}, "Si": {"number": 1.701, "median_distance_angstrom": 1.627}}, "Si": {"O": {"number": 4.031, "median_distance_angstrom": 1.627}}}, "spectrum": {"note": "Near and below the gap it includes the defect states that so fast a quench leaves.", "photon_energy_ev": [5.5, 6.0, 6.5, 7.0, 7.5, 8.0, 8.5, 9.0, 9.5], "epsilon_2": [0.001, 0.012, 0.041, 0.093, 0.19, 0.348, 0.613, 1.075, 1.511]}, "notes_on_the_results": {"remarks": ["HSE06's highest filled and lowest empty levels at Γ, which may be a defect's, lie 5.71, 5.28, 5.48, 5.63 eV apart in the cells. It puts the six levels on each side of the gap 1.19 eV further apart, on average, than r²SCAN does.", "Tauc's line is fitted to the cells' mean r²SCAN spectrum of independent electrons, raised by that much, where α is 30,000 to 200,000 cm⁻¹. α first reaches 10,000 cm⁻¹ at 6.65 eV and 100,000 cm⁻¹ at 8.25 eV.", "The cells' own indices are 1.591, 1.550, 1.566, 1.576, and those cells' mean density is 2.599 g/cm³."]}, "run_times": ["melt and quench on the learned potential PET-MAD-S 1.6 (with VASP's single points, to correct its pressure), 6 runs (101 atoms): 3,902 to 9,872 s each on 4 vCPUs (AMD EPYC, Intel Xeon).", "r²SCAN+rVV10 relaxation in VASP, 6 runs (101 atoms): 235 to 771 s each on 16 vCPUs (AMD EPYC, Intel Xeon).", "r²SCAN response to a field in VASP, 4 runs (101 atoms): 751 to 2,010 s each on 16 vCPUs (AMD EPYC, Intel Xeon).", "r²SCAN+rVV10 force constants in VASP, 4 runs (101 atoms): 552 to 826 s each on 16 vCPUs (AMD EPYC).", "r²SCAN+rVV10 elastic constants in VASP, 6 runs (101 atoms): 767 to 1,436 s each on 16 vCPUs (AMD EPYC, Intel Xeon).", "HSE06 levels in VASP, 4 runs (101 atoms): 152 to 303 s each on 16 vCPUs (AMD EPYC, Intel Xeon).", "r²SCAN optical spectrum in VASP, 4 runs (101 atoms): 386 to 849 s each on 16 vCPUs (AMD EPYC, Intel Xeon).", "r²SCAN response to a field in VASP (again, by damped steps, as the Born charges had missed their sum rule), 2 runs (101 atoms): 1,971 to 3,770 s each on 16 vCPUs (AMD EPYC)."]}